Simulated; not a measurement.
{"formula": "Nb3Ir", "space_group": "Pm-3n", "property": "the elastic constants, and the bulk, shear and Young's moduli, in HSE06", "method": {"name": "small strains in HSE06, starting from the crystal as relaxed in HSE06", "program": "dft", "run_in": "HSE06", "as_run": ["The DFT code strained the relaxed crystal in HSE06. Its stresses are corrected for a coarse k-mesh by runs of r²SCAN. r²SCAN has next to no gap there, so that correction is rough."], "in_general": "The crystal is relaxed in HSE06, with D3 dispersion if its ground state is in HSE06+D3 or has layers, chains or molecules, and strained slightly along each independent direction, in its magnetic order. Each cell's atoms are relaxed on a coarse k-mesh, and r²SCAN's change of stress on a fine one corrects for that, except in magnetic, correlated or nearly gapless insulators. The moduli are Hill's means at 0 K. The DFT code relaxes the crystal and each strained cell's atoms, and gives the stresses. Our own scripts combine them and fit the constants.", "caveats": ["Those differ slightly, which adds to the error of any difference between the runs, and can by itself fail a check."]}, "caution": "Some of these results are doubtful; see the notes after them.", "structure": {"cell": {"a": 5.13}, "sites": [["Nb", "6c", 0.25, 0, 0.5], ["Ir", "2a", 0, 0, 0]], "relaxed_in": "HSE06", "starting_structure": "a measured one from the Crystallography Open Database"}, "values": {"bulk_modulus_in_HSE06_in_GPa": 245, "shear_modulus_in_HSE06_in_GPa": 123, "Young's_modulus_in_HSE06_in_GPa": 317}, "notes_on_the_results": {"notes": ["The DFT code strained the relaxed crystal in HSE06. Its stresses are corrected for a coarse k-mesh by runs of r²SCAN. r²SCAN has next to no gap there, so that correction is rough.", "Elastic constants in GPa (atoms relaxed under strains of about 2%): C₁₁ = 483, C₁₂ = 125, C₄₄ = 95.8.", "A polycrystal, by Hill's mean: bulk modulus 245 GPa, shear modulus 123 GPa, Young's modulus 317 GPa, Poisson's ratio 0.28.", "With 128 k-points on the coarse mesh in place of 125, the bulk and shear moduli are 244 and 122 GPa, and single strains' stiffnesses move by up to 2%.", "Held at the hybrid's lattice and not its own, and with its atoms relaxed, r²SCAN gives a bulk modulus of 245 GPa and a shear modulus of 114 GPa."], "on_the_method": {"caveats": ["With 128 k-points on the coarse mesh in place of 125, the bulk and shear moduli are 244 and 122 GPa, and single strains' stiffnesses move by up to 2%."]}}, "run_times": {"this_calculation": ["r²SCAN relaxation in a fixed cell for the elastic constants, 3 runs (8 atoms, 13×13×13 k-mesh): from 7 s (1 step) to 77 s (4 steps) on 16 vCPUs, summing to 2.4 min.", "HSE06 relaxation in a fixed cell for the elastic constants, 2 runs (8 atoms, 5×5×5 k-mesh, 3 steps): 89 s to 3.6 min each on 16 vCPUs.", "r²SCAN single point for the elastic constants, 4 runs (8 atoms): from 6 s (5×5×5 k-mesh) to 8 s (128 k-points) on 4 vCPUs (Intel Xeon), summing to 28 s.", "r²SCAN single point for the elastic constants, 2 runs (8 atoms, 13×13×13 k-mesh): 16 to 18 s each on 16 vCPUs (Intel Xeon).", "HSE06 single point for the elastic constants, 2 runs (8 atoms, 128 k-points): 57 to 72 s each on 16 vCPUs (Intel Xeon).", "Together these used 2.8 vCPU-hours."]}}